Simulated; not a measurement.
{"formula": "K2Mg2Si2O7", "space_group": "P-31m", "property": "effective masses", "method": {"name": "r²SCAN without spin–orbit coupling or phonons, as the bare bands' conductivity masses, averaged over each edge's carriers at 300 K", "program": "The DFT code and BoltzTraP2 26.3.1", "known_error": "We have no test on bands as narrow as its holes', whose masses depend strongly on the functional, and whose real carriers often hop as small polarons, while in our tests the electrons' masses of 12 semiconductors were 8% off HSE06's."}, "notes": ["A carrier's mass is the harmonic mean over directions.", "The distance to the next band is the least at one k-point, among the states within 0.1 eV of the edge.", "Coordinates of k are in the reciprocal axes of the conventional cell.", "The remaining notes are on the crystal's structure and ground state.", "The gap in r²SCAN is typically 20 to 30% too narrow, by our tests."], "structure": {"cell": {"a": 5.08, "c": 6.591}, "sites": [["K", "2c", "1/3", "2/3", 0], ["Mg", "2d", "1/3", "2/3", 0.5], ["Si", "2e", 0, 0, 0.2574], ["O", "1a", 0, 0, 0], ["O", "6k", 0.3106, 0, 0.319]], "relaxed_in": "r²SCAN", "starting_structure": "a calculated one from the Materials Project"}, "values": {"electron_mass_mₑ": 0.43, "electron_masses_by_direction_mₑ": {"in the ab plane": 0.42, "along c": 0.44}, "electron_density_of_states_mass_mₑ": 0.42, "effective_density_of_conduction_states_at_300_K_per_cm3": 6.9e+18, "conduction_bottom_at": "Γ", "distance_to_the_next_conduction_band_eV": 2.01, "hole_mass_mₑ": 3.5, "hole_masses_by_direction_mₑ": {"in the ab plane": 4.3, "along c": 2.6}, "hole_density_of_states_mass_mₑ": 15, "effective_density_of_valence_states_at_300_K_per_cm3": 1.4e+21, "valence_top_at": "near k = (0.61, −0.3, 0.37)", "distance_to_the_next_valence_band_eV": 0.0}, "ground_state": {"method": "r²SCAN", "program": "dft", "energy_above_hull_meV_per_atom": 12, "magnetic_order": "none"}, "run_times": {"this_property": ["r²SCAN single point with band energies, 3 runs (13 atoms, 81 k-points): from 6 s (bands at 1 k-point) to 11 s (bands at 94 k-points) on 4 vCPUs (AMD EPYC), summing to 26 s.", "r²SCAN single point with band energies, 3 runs (13 atoms, 81 k-points): from 7 s to 12 s (both of those: bands at 320 k-points) on 16 vCPUs (AMD EPYC), summing to 31 s.", "BoltzTraP2, band interpolation and Boltzmann transport (13 atoms, 6 bands, 395 irreducible k-points): 9 s on 4 vCPUs (AMD EPYC).", "Together these used 11 vCPU-minutes."]}}